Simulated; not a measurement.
{"formula": "BaCaTe2", "space_group": "C2/m", "property": "Bader charges", "method": {"name": "r²SCAN+rVV10, with Bader's analysis of the density", "program": "our DFT code", "known_error": "In our tests on over 100 crystals, our DFT code's and VASP's mean charges of an element differed by 0.01 e in the median, and by about 0.3 e at most, in perchlorates, where our DFT code's match a calculation with all the electrons."}, "notes": ["A Bader charge is not an oxidation state: in a salt it's usually smaller, and in an alloy it also counts how the atoms share the space.", "Our own script averages the atoms' charges, and gives any maximum of the density on a bond between two like atoms of a non-metal or metalloid to those atoms.", "The values leave out spin–orbit coupling.", "The remaining notes are on the crystal's structure and ground state.", "The gap in r²SCAN+rVV10 is typically 20 to 30% too narrow, by our tests.", "With spin–orbit coupling a gap in r²SCAN+rVV10 is usually too narrow, so it needn't be nearer the real one than the gap without."], "caution": "The crystal's structure or ground state is in some doubt; see the notes after the results.", "values": {"mean_charges_e": {"Ba": 1.39, "Ca": 1.5, "Te": -1.44}, "mean_basin_volumes_Å3": {"Ba": 28.4, "Ca": 15.8, "Te": 52.8}}, "structure": {"cell": {"a": 15.675, "b": 4.723, "c": 8.223, "beta": 100.07}, "sites": [["Ba", "4i", 0.1308, 0, 0.3733], ["Ca", "4i", 0.3792, 0, 0.1235], ["Te", "2a", 0, 0, 0], ["Te", "2d", 0, 0.5, 0.5], ["Te", "4i", 0.2417, 0, 0.7777]], "relaxed_in": "r²SCAN+rVV10", "starting_structure": "a calculated one from the Alexandria database"}, "ground_state": {"method": "r²SCAN+rVV10", "program": "our DFT code", "energy_above_hull_meV_per_atom": 45, "magnetic_order": "none"}, "notes_on_the_results": {"notes": ["The remaining notes are on the crystal's structure and ground state.", "Another structure of this formula, one from Alexandria in space group R-3m, lies 20 meV per atom below the crystal."]}, "run_times": {"this_property": ["Our DFT code, r²SCAN+rVV10 single point with Bader charges (8 atoms, 128 k-points): 33 s on 4 vCPUs (Intel Xeon)."]}}